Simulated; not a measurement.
{"formula": "Fe3ZnB2", "space_group": "C2/m", "property": "magnetic ground state among collinear orders", "method": {"name": "r²SCAN", "program": "dft", "known_error": "On metals of V to Ni other than oxides and halides in our tests, it told rightly whether a magnet has a net moment or is an antiferromagnet in 82 of 96, made strong magnets' net moments 14% too large on average, and gave moments to 13 of 22 that have no magnetic order. Its competing phases and elements may have used any of our builds. Put on one zero, their energies agreed within 0.13 meV per atom in nine of ten, but about one magnetic run in fifty ended in another state."}, "notes": ["The moments are spins alone, and a site's is that within a sphere whose radius is about 0.4 of its atom's shortest bond.", "A label such as Fe1 counts that element's sites, in the structure's order.", "r²SCAN puts the magnetic metals Cr, Fe and Co too low in energy beside many of their compounds, so one that has been made can seem unstable, most of all where that element is among its competing phases.", "Plain r²SCAN's moments in the antiferromagnetic metals that we tested were about right where the measured ones are large, but 1 to 2 μB too high where those are about 2 μB or less. Plain r²SCAN also gives moments, small or large, to many metals that have no magnetic order."], "caution": "Some of these results are doubtful; see the notes after them.", "values": {"magnetic_order": "antiferromagnetic", "kind_of_order_is_decided_in_this_method": false, "net_moment_μB_per_formula_unit": 0.0, "site_moments_μB": {"Fe1": [2.24, -2.24], "Fe2": [2.16, -2.16], "Fe3": [2.26, -2.26], "B1": [0.09, -0.09], "B2": [0.06, -0.06]}, "list_of_orders": [{"order": "the ground state's order (spins opposed in none of the Fe2–Fe3 pairs at 2.50 Å, none of the Fe2–Fe2 pairs at 2.56 Å, none at 2.67 Å and all of the Fe1–Fe1 pairs at 3.62 Å)", "energy_meV_per_magnetic_atom": -2.2}, {"order": "parallel spins", "energy_meV_per_magnetic_atom": 0}, {"order": "spins opposed in none of the Fe2–Fe3 pairs at 2.50 Å, none of the Fe2–Fe2 pairs at 2.56 Å, all at 2.67 Å and none of the Fe1–Fe1 pairs at 3.62 Å", "energy_meV_per_magnetic_atom": 25}, {"order": "spins opposed in all of the Fe2–Fe3 pairs at 2.50 Å, none of the Fe2–Fe2 pairs at 2.56 Å, none at 2.67 Å and none of the Fe1–Fe1 pairs at 3.62 Å", "energy_meV_per_magnetic_atom": 129}]}, "structure": {"cell": {"a": 9.524, "b": 2.901, "c": 8.493, "beta": 99.87}, "sites": [["Fe", "4i", 0.0081, 0, 0.2867], ["Fe", "4i", 0.1412, 0, 0.0089], ["Fe", "4i", 0.2826, 0, 0.751], ["Zn", "4i", 0.3623, 0, 0.4707], ["B", "4i", 0.3501, 0, 0.1862], ["B", "4i", 0.4879, 0, 0.8926]], "relaxed_in": "r²SCAN", "starting_structure": "a calculated one, made by putting other elements into a structure from the Materials Project or the Crystallography Open Database and relaxing it with the learned potential PET-OMat"}, "ground_state": {"method": "r²SCAN", "program": "dft", "energy_above_hull_meV_per_atom": 42}, "notes_on_the_results": {"notes": ["By their coarse meshes of k-points, the list's energies can be several meV off.", "The magnetic order is undecided, since the lowest states are too close to rank with confidence. One of them has a net moment of 6.5 μB per formula unit, and the values are for another. Spins are parallel out to 2.90 Å, and opposed in all of the Fe1–Fe1 pairs at 3.65 Å and in none of the Fe1–Fe2 pairs at 3.94 Å. The spins form (001) layers 2.2 to 3.9 Å apart, three up and three down.", "This is the lowest state found from 42 collinear starts. The list's distances and energies, per Fe, are from rougher runs with fewer k-points, on the structure relaxed from parallel spins. With the two compared states relaxed and with the full k-points, this state lies 2.8 meV per Fe below parallel spins. The list leaves out further states, from +36 up."]}}